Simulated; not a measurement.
{"formula": "HoB2", "space_group": "P6/mmm", "property": "relaxed structure and ground state", "method": {"name": "r²SCAN+D3", "program": "our DFT code", "in_general": "The crystal is relaxed with density functional theory in our DFT code, a plane-wave PAW code, using r²SCAN+D3, with spin. That is r²SCAN, a meta-GGA functional, with the D3(BJ) correction for dispersion forces. DFT starts from a learned potential's guess (PET-MAD or PET-OMat) where that lies near the starting structure, and from the starting structure too where the guess goes far. A few collinear magnetic orders are tried wherever a moment survives, and the relaxation keeps the starting symmetry unless such an order lowers it. All this is at 0 K, for perfectly ordered crystals, without zero-point energy, spin–orbit coupling or a Hubbard U. D3 adds an attraction between pairs of atoms, whose strength goes by their elements and their numbers of neighbours. It is used with Becke–Johnson damping and without its three-body term. D4 has one, but its pair terms differ too, since they depend on charges and have other fitted numbers. In the binding between layers, chains or molecules, that difference outweighed the triples in about half of 38 crystals that we compared. For some elements the pairs' strength can change abruptly with the number of neighbours, which put steps of up to 75 meV per atom in the energies of their measured crystals as we scaled the cells. Such steps turned up with Cr, Mn, Fe, Co, Ni, Ge, Mo, Tc, Ru, Pd, In, Sn, W, Re, Tl and Pb, though seldom with some of them.", "caveats": ["Holding 4f in the core leaves false steps in formation energy. Beyond La's own error against measurement, our sesquioxides in plain r²SCAN are bound too weakly by 0.4 eV for each Pr, 0.25 for Nd and 0.1 for Sm, and too strongly by up to 0.1 for Tb to Er and 0.2 for Tm.", "The steps are smaller in alloys. The energy above competing phases mostly cancels these steps. A frozen 4f shell overstates the lanthanides' contraction. In our r²SCAN tests against measured cells, insulators' volumes were typically 2% too large with Pr or Nd and 1 to 2% too small with Dy to Tm, against 0.5% too large with Y, La or Lu.", "Our PAW files hold the 4f electrons of Ho in the core, as those of a trivalent ion, so its 4f moments and levels are left out unless a method treats that shell by name."]}, "notes": ["Ho is calculated as trivalent, with its 4f electrons held in the core, so their moment and levels are left out. Its PAW file is pslibrary's, regenerated by Quantum ESPRESSO 7.5's atomic code with an added f projector that was set by agreement with VASP.", "Holding 4f in the core leaves false steps in formation energy. Beyond La's own error against measurement, our sesquioxides in plain r²SCAN are bound too weakly by 0.4 eV for each Pr, 0.25 for Nd and 0.1 for Sm, and too strongly by up to 0.1 for Tb to Er and 0.2 for Tm. Gd's and Lu's, with 4f in the valence, are 0.15 and 0.2 too weak on that scale. The steps are smaller in alloys. The energy above competing phases mostly cancels these steps. A frozen 4f shell overstates the lanthanides' contraction. In our r²SCAN tests against measured cells, insulators' volumes were typically 2% too large with Pr or Nd and 1 to 2% too small with Dy to Tm, against 0.5% too large with Y, La or Lu."], "structure": {"cell": {"a": 3.266, "c": 3.813}, "sites": [["Ho", "1a", 0, 0, 0], ["B", "2d", "1/3", "2/3", 0.5]], "relaxed_in": "r²SCAN+D3", "starting_structure": "a measured one from the Crystallography Open Database", "before_relaxation": {"space_group": "P6/mmm", "cell": {"a": 3.281, "c": 3.813}, "sites": [["Ho", "1a", 0, 0, 0], ["B", "2d", "1/3", "2/3", 0.5]]}}, "values": {"volume_Å3_per_atom": 11.74, "density_g_per_cm3": 8.8, "formation_energy_eV_per_atom": -0.71, "band_gap_eV": 0.0, "magnetic_order_without_4f_moments": "none"}, "measured": ["Measured at an unlisted temperature: a = 3.281 Å and c = 3.813 Å (Institute of Physics, Conference Series 37, 255, 1978; COD 1510717). The relaxed volume is 0.9% smaller."], "notes_on_the_results": {"notes": ["Relaxed HoB₂: space group P6/mmm, 3 atoms in the primitive cell, 11.74 Å³ per atom, 8.80 g/cm³", "Neighbours: Ho has 12 B at 2.68 Å and 6 Ho at 3.27 Å. B has 3 B at 1.89 Å and 6 Ho at 2.68 Å.", "Formation energy: −0.710 eV per atom, from hcp Ho (space group P6_3/mmc, with weak ferromagnetic 5d moments in r²SCAN+D3) and α-rhombohedral B (space group R-3m).", "Magnetism: no moments. No lower state came from starting with parallel spins. Ho's 4f moment is left out, since its 4f electrons are held in the core.", "Band gap (r²SCAN+D3): none, so it is a metal. The density of states at the Fermi level, averaged over about 0.1 eV, is 0.28 per eV per atom."]}, "run_times": {"this_calculation": ["Our DFT code, r²SCAN+D3 single point, 4 runs (3 atoms): from 3 s (294 k-points, spin-polarised) to 3 s (1,089 k-points, spin-polarised, light settings) on 4 vCPUs (AMD EPYC), summing to 12 s.", "Our DFT code, r²SCAN+D3 relaxation, 2 runs (3 atoms): 4 s (1,440 k-points, 5 steps) and 8 s (7,200 k-points, 7 steps) on 4 vCPUs (AMD EPYC).", "Our DFT code, r²SCAN+D3 single point with band energies (3 atoms, 1,440 k-points, bands at 414 k-points): 3 s on 4 vCPUs (AMD EPYC).", "s-dftd3, D3 dispersion energies at several volumes (3 atoms): 1 s on 4 vCPUs (Intel Xeon).", "Together these used 1.9 vCPU-minutes."]}}